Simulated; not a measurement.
{"formula": "LaHfO2N", "space_group": "I2_12_12_1", "property": "piezoelectric response", "method": {"name": "r²SCAN, from the Berry phases and stresses of strained cells, the Born charges and the vibrations at Γ, at 0 K", "program": "dft", "known_error": "In our tests of r²SCAN on three crystals like wurtzite, d₃₃ was 2 to 20% from the measured one, and a soft crystal's coefficients, or those whose electrons' and atoms' parts largely cancel, can be much further off."}, "notes": ["The coefficients are the independent ones of one domain, in Voigt's notation, with x along a and y in the plane of a and b. e is for a held strain, and d for a free crystal. Both change sign in the inverted crystal.", "The values leave out spin–orbit coupling.", "The remaining notes are on the crystal's structure and ground state.", "The gap in r²SCAN is typically 20 to 30% too narrow, by our tests."], "values": {"largest_longitudinal_e_C_per_m2": 0.53, "largest_longitudinal_d_pC_per_N": 2.9, "largest_shear_d_pC_per_N": 9.6, "size_of_hydrostatic_d_pC_per_N": 0.0, "largest_longitudinal_g_mV_m_per_N": 7.7, "largest_thickness_coupling_k2_percent": 0.2, "largest_shear_thickness_coupling_k2_percent": 0.9, "largest_clamped_film_e31f_C_per_m2": 0.91, "largest_harvesting_figure_GPa": 2.3, "e_C_per_m2": {"e14": -0.19, "e25": -0.35, "e36": -0.83}, "d_pC_per_N": {"d14": -2.1, "d25": -3.6, "d36": -9.6}, "elastic_constants_GPa": {"C11": 388, "C12": 119, "C13": 125, "C22": 319, "C23": 88.8, "C33": 316, "C44": 89.8, "C55": 96.6, "C66": 86.7}}, "structure": {"cell": {"a": 5.856, "b": 5.864, "c": 8.102}, "sites": [["La", "4a", 0.2302, 0, 0.25], ["Hf", "4b", 0.25, 0.5156, 0], ["O", "4a", 0.6464, 0, 0.25], ["O", "4c", 0, 0.25, 0.055], ["N", "4c", 0, 0.25, 0.4389]], "relaxed_in": "r²SCAN", "starting_structure": "a guess, made by putting other elements into another crystal's structure, and relaxing or resizing it with learned potentials"}, "ground_state": {"method": "r²SCAN", "program": "dft", "energy_above_hull_meV_per_atom": 4, "magnetic_order": "none"}, "notes_on_the_results": {"notes": ["The longitudinal e is largest in size along (x, y, z) = (0.58, 0.58, 0.58), at −0.53 C/m². Of that, +0.20 comes from the electrons with the atoms held, and −0.73 from the atoms' shifts.", "A plate's most nearly longitudinal thickness vibration has a coupling k² of up to 0.2%, with the plate's normal along (x, y, z) = (0.57, 0.57, 0.59). Along it, the static permittivity with the cell held is 42.9, and the stiffness against stretching is 308 GPa. A shear thickness vibration's k² is up to 0.9%, with the normal along (x, y, z) = (0.72, 0.00, 0.69). Its motion is along (x, y, z) = (0.00, 1.00, 0.00), with an e of 0.51 C/m² in size and a stiffness at zero field of 88.2 GPa. The static permittivity along that normal is 36.7.", "In a film that its substrate holds in the plane, the transverse coefficient e₃₁,f, which is the charge on its faces for a stretch in the plane, is up to 0.91 C/m² in size, with the film's normal along (x, y, z) = (0.36, 0.36, 0.86). With that normal, e₃₁,f is +0.91 C/m² for a stretch along (x, y, z) = (0.72, −0.69, −0.01), against −0.27 for one across that. Of the +0.91, −0.22 comes from the electrons with the atoms held, and +1.13 from the atoms' shifts, to which the vibration at 241 cm⁻¹ (52% Hf, 29% O and 16% N, by kinetic energy) gives +0.90. The harvesting figure e₃₁,f²/ε is up to 2.3 GPa, with the normal along (x, y, z) = (0.35, 0.32, 0.88), where the film's relative permittivity is 40.2.", "In size, the largest longitudinal d is 2.9 pC/N, along (x, y, z) = (0.58, 0.58, 0.58). The largest voltage coefficient g of a plate with electrodes on its faces, which is d over the free crystal's permittivity, both along its normal, is 7.7 mV m/N, along (x, y, z) = (0.61, 0.52, 0.59). The largest shear coefficient of any cut is 9.6 pC/N in size, with the field along c, and the shear in the plane normal to the field. The crystal isn't polar, so an equal pressure on all sides gives no polarisation."]}, "run_times": {"this_property": ["r²SCAN DFPT Γ-point phonons, permittivity and Born charges with their ground state (10 atoms, 4×4×4 k-mesh, further k-points of its own for the field's response): 39 s on 16 vCPUs (Intel Xeon).", "r²SCAN single point with Berry-phase polarisation, 7 runs (10 atoms, 5×5×5 k-mesh): 12 to 15 s each on 4 vCPUs (AMD EPYC), summing to 95 s.", "Together these used 17 vCPU-minutes."]}}